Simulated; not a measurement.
{"series": "Ge on Ta's site in different crystals", "what_changes": "the host, in order of its band gap", "about": "These values are gathered from the members' own records, and the series may have further members that aren't given here. A pair of members is compared in the methods that have both. The methods disagree on it if two put it in opposite orders, each by more than any stated margin, and it's otherwise too close to tell if one is within that margin. Signs are counted likewise. A percentage is null where the mean size is within the margin. Agreement between methods doesn't show that they're right.", "quantities": [{"quantity": "the donor level, at which it stops being positive, in eV below the conduction-band bottom", "methods_and_checks": ["Each member is one guest atom in a supercell at one k-point, corrected for the cell's size, and usually by a larger cell in r²SCAN, which in narrow gaps has four. With VASP its structures were searched for in PBEsol and relaxed in r²SCAN, with rVV10 where that is named. The hybrids HSE06 and DD-RSH-CAM, in our DFT code, start mainly from those and from each other's, and r²SCAN's levels are set against HSE06's band edges, so the three aren't independent. Spin–orbit coupling is left out. Where an element has several sites, members may be on different ones. A value that isn't settled is left out, and the members' own records have further doubts. On 104 measured levels r²SCAN was 14% of the gap off on average, which passed our mark. It missed on 3d metals on a site and in Ge. On 105 measured levels HSE06 was 13% of the gap off on average, which passed our mark. It missed on 3d metals on a site, on interstitials and in Ge. On 98 measured levels DD-RSH-CAM was 16% of the gap off on average, which passed our mark. It missed on 3d metals on a site, on interstitials, in Ge, on single acceptors, on interstitial hydrogen and on 3d metals. The tests of the method as it's run here weren't blind: the calculation, and our rules for which values count, were refined after results on those cases had been seen, though nothing was fitted to them. In earlier blind tests against measurement, all three passed our mark on hydrogen and missed it on single donors, and r²SCAN passed it on 3d metals and missed it on single acceptors. A level in the gap is never negative, so the tally of signs says nothing here."], "members": [{"member": "SrBi2Ta2O9 (Cmc2_1)", "note": "It is (+3/−1) in r²SCAN. It is (+2/−1) in HSE06. It isn't settled in DD-RSH-CAM.", "r²SCAN": 2.83, "HSE06": 2.72}, {"member": "Ta2O5 (C2/c)", "note": "It isn't settled in HSE06 and DD-RSH-CAM. HSE06 isn't given the part of the larger supercell's change that it has already gained. In DD-RSH-CAM a state came from a start with a further trapped hole, which r²SCAN wasn't given.", "r²SCAN": 4.19}, {"member": "LiTaO3 (R3c)", "note": "It is (+3/−1) in r²SCAN. It isn't settled in HSE06 and DD-RSH-CAM.", "r²SCAN": 4.31}]}, {"quantity": "the acceptor level, at which it turns negative, in eV above the valence-band top", "methods_and_checks": ["Each member is one guest atom in a supercell at one k-point, corrected for the cell's size, and usually by a larger cell in r²SCAN, which in narrow gaps has four. With VASP its structures were searched for in PBEsol and relaxed in r²SCAN, with rVV10 where that is named. The hybrids HSE06 and DD-RSH-CAM, in our DFT code, start mainly from those and from each other's, and r²SCAN's levels are set against HSE06's band edges, so the three aren't independent. Spin–orbit coupling is left out. Where an element has several sites, members may be on different ones. A value that isn't settled is left out, and the members' own records have further doubts. On 104 measured levels r²SCAN was 14% of the gap off on average, which passed our mark. It missed on 3d metals on a site and in Ge. On 105 measured levels HSE06 was 13% of the gap off on average, which passed our mark. It missed on 3d metals on a site, on interstitials and in Ge. On 98 measured levels DD-RSH-CAM was 16% of the gap off on average, which passed our mark. It missed on 3d metals on a site, on interstitials, in Ge, on single acceptors, on interstitial hydrogen and on 3d metals. The tests of the method as it's run here weren't blind: the calculation, and our rules for which values count, were refined after results on those cases had been seen, though nothing was fitted to them. In earlier blind tests against measurement, all three passed our mark on hydrogen and missed it on single donors, and r²SCAN passed it on 3d metals and missed it on single acceptors. A level in the gap is never negative, so the tally of signs says nothing here."], "members": [{"member": "SrBi2Ta2O9 (Cmc2_1)", "note": "It is (+3/−1) in r²SCAN. It is (+2/−1) in HSE06. It isn't settled in DD-RSH-CAM.", "r²SCAN": 0.93, "HSE06": 1.03}, {"member": "Ta2O5 (C2/c)", "note": "It isn't settled in HSE06 and DD-RSH-CAM. HSE06 isn't given the part of the larger supercell's change that it has already gained. In DD-RSH-CAM a state came from a start with a further trapped hole, which r²SCAN wasn't given.", "r²SCAN": 1.04}, {"member": "LiTaO3 (R3c)", "note": "It is (+3/−1) in r²SCAN. It isn't settled in HSE06 and DD-RSH-CAM.", "r²SCAN": 1.13}]}, {"quantity": "formation energy from the elements at 0 K, with the Fermi level in mid-gap, in eV", "methods_and_checks": ["The guest comes from its element at 0 K, and any atom that it replaces returns to its own, so no compound limits their chemical potentials. The Fermi level is in the middle of HSE06's gap, and each method has its own lowest charge there. The elements have r²SCAN's structures and magnetic orders in each method, but for weak moments and moves worth under 0.05 eV, and any change that r²SCAN found in a larger supercell is added in each. Unless it's noted otherwise, the r²SCAN and rev-vdW-DF2 values are VASP's, shifted by our DFT code's difference from it on single points in r²SCAN. The HSE06 value comes from the same code and supercells as its levels, with no dispersion forces. The rev-vdW-DF2 value comes from single points in VASP on r²SCAN's structures and spins, at each charge within 0.5 eV of the lowest in r²SCAN. HSE06's and rev-vdW-DF2's formation energies haven't been checked against measurements."], "members": [{"member": "SrBi2Ta2O9 (Cmc2_1)", "note": "HSE06's value rests on elemental Ta, and a hybrid is poorly suited to a metal with partly filled d bands.", "r²SCAN": 6.02, "HSE06": 5.97, "rev-vdW-DF2": 5.68}, {"member": "Ta2O5 (C2/c)", "note": "HSE06's value rests on elemental Ta, and a hybrid is poorly suited to a metal with partly filled d bands. HSE06 isn't given the part of the larger supercell's change that it has already gained. In DD-RSH-CAM a state came from a start with a further trapped hole, which r²SCAN wasn't given.", "r²SCAN": 5.92, "HSE06": 5.9, "rev-vdW-DF2": 5.59}, {"member": "LiTaO3 (R3c)", "note": "HSE06's value rests on elemental Ta, and a hybrid is poorly suited to a metal with partly filled d bands.", "r²SCAN": 5.83, "HSE06": 5.81, "rev-vdW-DF2": 5.5}], "agreement": {"margin": 0.1, "all methods": {"on_each_member's_sign": {"agree": 3, "disagree": 0}, "on_each_pair's_order": {"agree": 1, "disagree": 0, "too_close_to_tell": 2}}, "HSE06 against r²SCAN": {"on_each_member's_sign": {"agree": 3, "disagree": 0}, "on_each_pair's_order": {"agree": 1, "disagree": 0, "too_close_to_tell": 2}, "mean_difference": -0.03, "mean_absolute_difference_as_percent_of_the_mean_size": 0.5, "mean_absolute_difference_in_changes_between_members_as_percent_of_their_mean_size": 15.8}, "rev-vdW-DF2 against r²SCAN": {"on_each_member's_sign": {"agree": 3, "disagree": 0}, "on_each_pair's_order": {"agree": 1, "disagree": 0, "too_close_to_tell": 2}, "mean_difference": -0.333, "mean_absolute_difference_as_percent_of_the_mean_size": 5.6, "mean_absolute_difference_in_changes_between_members_as_percent_of_their_mean_size": 5.3}}}]}